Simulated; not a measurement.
{"formula": "Rh2VGe", "space_group": "Cmcm", "property": "magnetic ground state among collinear orders", "method": {"name": "r²SCAN", "program": "dft", "known_error": "On metals of V to Ni other than oxides and halides in our tests, it told rightly whether a magnet has a net moment or is an antiferromagnet in 82 of 96, made strong magnets' net moments 14% too large on average, and gave moments to 13 of 22 that have no magnetic order. Its competing phases and elements may have used any of our builds. Put on one zero, their energies agreed within 0.13 meV per atom in nine of ten, but about one magnetic run in fifty ended in another state."}, "notes": ["The moments are spins alone, and a site's is that within a sphere whose radius is about 0.4 of its atom's shortest bond.", "Plain r²SCAN's moments in the antiferromagnetic metals that we tested were about right where the measured ones are large, but 1 to 2 μB too high where those are about 2 μB or less. Plain r²SCAN also gives moments, small or large, to many metals that have no magnetic order."], "caution": "Some of these results are doubtful; see the notes after them.", "structure": {"cell": {"a": 2.87, "b": 10.916, "c": 7.164}, "sites": [["Rh", "8f", 0, 0.1236, 0.0475], ["V", "4c", 0, 0.473, 0.25], ["Ge", "4c", 0, 0.7584, 0.25]], "relaxed_in": "r²SCAN", "starting_structure": "a calculated one from the Alexandria database"}, "values": {"magnetic_order": "antiferromagnetic", "kind_of_order_is_decided_in_this_method": true, "net_moment_μB_per_formula_unit": 0.0, "site_moments_μB": {"Rh": [0.07, -0.07], "V": [1.44, -1.44]}, "list_of_orders": [{"order": "the ground state's order (spins opposed in none of the V–V pairs at 2.87 Å, all at 3.63 Å and all at 5.64 Å)", "energy_meV_per_magnetic_atom": -12.4}, {"order": "spins opposed in none of the V–V pairs at 2.87 Å, half at 3.63 Å and none at 5.64 Å", "energy_meV_per_magnetic_atom": -1.3}, {"order": "spins opposed in none of the V–V pairs at 2.87 Å, half at 3.63 Å and all at 5.64 Å", "energy_meV_per_magnetic_atom": -1.0}, {"order": "parallel spins", "energy_meV_per_magnetic_atom": 0}, {"order": "spins opposed in all of the V–V pairs at 2.87 Å, none at 3.63 Å and half at 5.64 Å", "energy_meV_per_magnetic_atom": 41}]}, "ground_state": {"method": "r²SCAN", "program": "dft", "energy_above_hull_meV_per_atom": 31}, "notes_on_the_results": {"notes": ["By their coarse meshes of k-points, the list's energies can be several meV off.", "The crystal lies 31 meV per atom above another structure of this formula, one built by analogy in space group I4/mmm.", "Spins are parallel out to 2.87 Å, and opposed in all of the V–V pairs at 3.63 Å and in all at 4.63 Å. The spins form alternating (011) layers, 3.0 Å apart.", "This is the lowest state found from 12 collinear starts. The list's distances and energies, per V, are from rougher runs with fewer k-points, on the structure relaxed from parallel spins. With the two compared states relaxed and with the full k-points, this state lies 11.9 meV per V below parallel spins. The list leaves out further states, from +1.7 up."]}}